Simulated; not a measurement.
{"formula": "Cr2GeC", "space_group": "P6_3/mmc", "property": "relaxed structure and ground state", "method": {"name": "r²SCAN", "program": "VASP 6.6.1", "in_general": "The crystal is relaxed with density functional theory in VASP, a plane-wave PAW code, using r²SCAN, a meta-GGA functional, with spin. DFT starts from a learned potential's guess (PET-MAD or PET-OMat) where that lies near the starting structure, and from the starting structure too where the guess goes far. A few collinear magnetic orders are tried wherever a moment survives, and the relaxation keeps the starting symmetry unless such an order lowers it. All this is at 0 K, for perfectly ordered crystals, without zero-point energy, spin–orbit coupling, a Hubbard U or long-range dispersion forces. VASP gives the energies, forces and stresses, and our own optimiser moves the atoms and the cell, with the stress corrected for the finite cutoff.", "caveats": ["In our tests r²SCAN made most magnetic metals' net moments too large, a few by over half. A weak moment can be several times too large, and even a large one may not be real.", "r²SCAN puts the magnetic metals Cr, Fe and Co too low in energy beside many of their compounds, so one that has been made can seem unstable, most of all where that element is among its competing phases. In our tests, the formation energies of CoSb, Co₂P, Zr₂Co, HfCo₂, FeGe, FeSi and Cr₃Si lay about 0.1 to 0.2 eV per atom above measured ones, but those of Pt's alloys with Cr or Fe (CrPt₃, FePt, FePt₃ and Fe₃Pt) lay about as far below."]}, "notes": ["r²SCAN puts the magnetic metals Cr, Fe and Co too low in energy beside many of their compounds, so one that has been made can seem unstable, most of all where that element is among its competing phases. In our tests, the formation energies of CoSb, Co₂P, Zr₂Co, HfCo₂, FeGe, FeSi and Cr₃Si lay about 0.1 to 0.2 eV per atom above measured ones, but those of Pt's alloys with Cr or Fe (CrPt₃, FePt, FePt₃ and Fe₃Pt) lay about as far below.", "In our tests r²SCAN made most magnetic metals' net moments too large, a few by over half. A weak moment can be several times too large, and even a large one may not be real."], "structure": {"cell": {"a": 3.026, "c": 12.041}, "sites": [["Cr", "4f", "1/3", "2/3", 0.5852], ["Ge", "2c", "1/3", "2/3", 0.25], ["C", "2a", 0, 0, 0]], "relaxed_in": "r²SCAN", "starting_structure": "a calculated one from the Materials Project", "before_relaxation": {"space_group": "P6_3/mmc", "cell": {"a": 2.982, "c": 12.217}, "sites": [["Cr", "4f", "1/3", "2/3", 0.5888], ["Ge", "2c", "1/3", "2/3", 0.25], ["C", "2a", 0, 0, 0]]}}, "values": {"volume_Å3_per_atom": 11.93, "density_g_per_cm3": 6.56, "formation_energy_eV_per_atom": -0.046, "cohesive_energy_eV_per_atom": 4.65, "band_gap_eV": 0.0, "magnetic_order": "antiferromagnetic", "net_spin_moment_μB_per_formula_unit": 0.0, "largest_atomic_spin_moment_μB": 1.95}, "notes_on_the_results": {"notes": ["Relaxed Cr₂GeC: space group P6_3/mmc, 8 atoms in the primitive cell, 11.93 Å³ per atom, 6.56 g/cm³", "Neighbours: Cr has 3 C at 2.03 Å, 3 Ge at 2.64 Å and 9 Cr (3 at 2.70 and 6 at 3.03 Å). Ge has 6 Cr at 2.64 Å and 6 Ge at 3.03 Å [anticuboctahedron]. C has 6 Cr at 2.03 Å [CCr₆ octahedron, angles 83 to 97°].", "Formation energy: −0.046 eV per atom, from antiferromagnetic bcc Cr (space group Im-3m), Ge (space group Fd-3m) and graphite (space group P6_3/mmc).", "Magnetism: antiferromagnetic, with no net moment. Spins are opposed in all of the Cr–Cr pairs at 2.70 Å and in none at 3.03 Å. The spins form (001) layers 2.0 to 4.0 Å apart, two up and two down. The moments within atomic spheres, whose radii are about 0.4 of each atom's shortest bond and so grow with it, are Cr ±1.95, Ge ±0.09 μB.", "This is the lowest state found from 21 collinear starts. On one structure close to the final one, rougher runs with fewer k-points give the states these energies in meV per Cr, by the share of Cr–Cr pairs that are opposed: this order (all at 2.70 Å and none at 3.97 Å), −78; all at 2.70 Å and all at 3.97 Å, −41; parallel, 0; 1/3 at 2.70 Å and none at 3.97 Å, +31. With each relaxed and with the full k-points, this state lies 53 meV per Cr below parallel spins. The list leaves out further states, from +45 up.", "Band gap (r²SCAN): none, so it is a metal. The density of states at the Fermi level, averaged over about 0.1 eV, is 0.70 per eV per atom."]}, "run_times": {"this_calculation": ["VASP, r²SCAN single point, 20 runs (8 atoms): from 2.0 min (363 k-points, light settings) to 15 min (72 k-points, spin-polarised, light settings) on 4 vCPUs, summing to 1.8 h.", "VASP, r²SCAN single point, 8 runs (16 atoms, spin-polarised): from 5.8 min (162 k-points, light settings) to 30 min (264 k-points) on 16 vCPUs, summing to 79 min.", "The learned potential PET-OMat, finite-difference Hessian to precondition DFT's relaxation, 11 runs: from 7 s (8 atoms) to 9 s (16 atoms) on 4 vCPUs (Intel Xeon), summing to 88 s.", "VASP, r²SCAN relaxation, 10 runs (spin-polarised): from 4.0 min (8 atoms, 300 k-points, 5 steps) to 72 min (16 atoms, 112 k-points, 6 steps) on 16 vCPUs, summing to 4.2 h.", "VASP, r²SCAN relaxation (16 atoms, 264 k-points, spin-polarised, 2 steps): 15 min on 32 vCPUs (Intel Xeon).", "VASP, r²SCAN single point with band energies (8 atoms, 676 k-points, bands at 123 k-points, spin-polarised): 4.6 min on 16 vCPUs (AMD EPYC).", "Together these used 105 vCPU-hours."]}}